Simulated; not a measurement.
{"formula": "C17H12ClN3O5", "space_group": "P-1", "property": "relaxed structure and formation energy", "method": {"name": "r²SCAN+rVV10", "program": "dft", "known_error": "On molecular and organic crystals with hydrogen in our tests, none with a Hubbard U, it put 14 formation energies 0.1 eV per atom below their measured enthalpies, and made volumes 5% too small, on average. Its competing phases and elements may have used any of our builds. Put on one zero, their energies agreed within 0.13 meV per atom in nine of ten, but about one magnetic run in fifty ended in another state."}, "notes": ["The hull is built from a list of measured and predicted phases of these elements, in the same method. Most of those were relaxed by a learned potential and then loosely by DFT, which in a few left the potential's cell as it was.", "The formation energy leaves out zero-point energy, which matters with so much hydrogen, and in our tests those of compounds rich in N–H bonds lay 0.06 to 0.19 eV per atom below their measured enthalpies.", "The cohesive energy is relative to free atoms, and not to free molecules.", "An organic compound can lie far above the hull and still keep, since its bonds change only over high barriers.", "The groups are judged by their atoms' distances, and leave out bonds to metals.", "A label such as C1 counts that element's sites, in the structure's order.", "The formation energy is relative to graphite, H₂ molecules, O₂ molecules, N₂ molecules and Cl₂ molecules.", "Our list of phases has no other structure of this formula, so none was compared.", "In a crystal of molecules, the gap in r²SCAN+rVV10 was typically 35 to 45% narrower than by G₀W₀ in our tests."], "caution": "Some of these results are doubtful; see the notes after them.", "values": {"formation_energy_eV_per_atom": -0.133, "energy_above_hull_meV_per_atom": 397, "cohesive_energy_eV_per_atom": 5.11, "band_gap_eV": 2.14, "gap_is_direct": true, "least_direct_gap_eV": 2.14, "density_g_per_cm3": 1.6, "volume_Å3_per_atom": 10.2, "magnetic_order": "none", "covalent_groups_of_non_metals_per_formula_unit": {"C17H12ClN3O5": 1}, "dimensions_of_bonding": 0, "is_polar": false, "nearest_neighbours_Å": {"H–O": 0.97, "H–N": 1.02, "C–H": 1.08, "C–N": 1.16, "O–N": 1.22, "C–O": 1.23, "C–C": 1.36, "C–Cl": 1.74}, "neighbours": {"C1 and C8": "3 C at 1.36 to 1.50 Å", "C2": "1 N at 1.16 Å and 1 C at 1.41 Å (N–C–C 177°)", "C3, C5, C7, C12, C13, C14 and C17": "1 H at 1.08 Å and 2 C at 1.36 to 1.44 Å (C–C–C 118 to 129°)", "C4": "1 O at 1.23 Å, 1 N at 1.36 Å and 1 C at 1.50 Å", "C6": "2 C at 1.39 Å (123° apart) and 1 Cl at 1.74 Å", "C9": "3 H (1 at 1.08 and 2 at 1.09 Å) and 1 O at 1.45 Å", "C10 and C16": "1 O at 1.34 to 1.36 Å and 2 C at 1.38 to 1.41 Å", "C11 and C15": "2 C at 1.38 to 1.41 Å and 1 N at 1.40 to 1.46 Å", "H1, H2, H5, H6, H7, H8, H9, H10, H11 and H12": "1 C at 1.08 to 1.09 Å", "H3": "1 O at 0.97 Å, facing 1 O at 2.13 Å (O–H···O 115°)", "H4": "1 N at 1.02 Å, facing 1 N at 2.09 Å (N–H···N 164°)", "O1 and O3": "1 N at 1.22 Å", "O2": "1 H at 0.97 Å and 1 C at 1.34 Å", "O4": "1 C at 1.23 Å", "O5": "2 C at 1.36 and 1.45 Å (115° apart)", "N1": "1 C at 1.16 Å", "N2": "2 O at 1.22 Å (125° apart) and 1 C at 1.46 Å", "N3": "1 H at 1.02 Å and 2 C at 1.36 and 1.40 Å (C–N–C 126°)", "Cl": "1 C at 1.74 Å"}, "lowest_mixture_of_other_formulas": [{"formula": "NH4HCO3", "space_group": "Pccn", "share_of_atoms": 0.395, "formation_energy_eV_per_atom": -0.965, "structure_is_from": "the Materials Project"}, {"formula": "C", "share_of_atoms": 0.395}, {"formula": "NH4Cl", "space_group": "P-43m", "share_of_atoms": 0.158, "formation_energy_eV_per_atom": -0.706, "structure_is_from": "the Materials Project"}, {"formula": "C3H3O3N3", "space_group": "C2/c", "share_of_atoms": 0.053, "formation_energy_eV_per_atom": -0.711, "structure_is_from": "the Materials Project"}], "energy_above_that_mixture_meV_per_atom": 397}, "structure": {"cell": {"a": 8.184, "b": 9.746, "c": 10.885, "alpha": 99.61, "beta": 109, "gamma": 102.38}, "sites": [["C", "2i", 0.0142, 0.0745, 0.2905], ["C", "2i", 0.0859, 0.0953, 0.1912], ["C", "2i", 0.1126, 0.1374, 0.4232], ["C", "2i", 0.1816, 1.0031, 0.7463], ["C", "2i", 0.1704, 0.6993, 0.9359], ["C", "2i", 0.243, 0.77, 0.0715], ["C", "2i", 0.2821, 0.7132, 0.8633], ["C", "2i", 0.2969, 0.2269, 0.4866], ["C", "2i", 0.3383, 0.4631, 0.0987], ["C", "2i", 0.3538, 0.5765, 0.3917], ["C", "2i", 0.3476, 0.3365, 0.6054], ["C", "2i", 0.3935, 0.6921, 0.5012], ["C", "2i", 0.423, 0.8496, 0.1379], ["C", "2i", 0.434, 0.2124, 0.4389], ["C", "2i", 0.4652, 0.1401, 0.9362], ["C", "2i", 0.4822, 0.5655, 0.3334], ["C", "2i", 0.4618, 0.7937, 0.9256], ["H", "2i", 0.0342, 0.1222, 0.4857], ["H", "2i", 0.0324, 0.6316, 0.8896], ["H", "2i", 0.2071, 0.3944, 0.2792], ["H", "2i", 0.216, 0.0662, 0.9449], ["H", "2i", 0.2213, 0.4985, 0.1012], ["H", "2i", 0.2273, 0.659, 0.757], ["H", "2i", 0.294, 0.3562, 0.0301], ["H", "2i", 0.2894, 0.7042, 0.5397], ["H", "2i", 0.4242, 0.5418, 0.0691], ["H", "2i", 0.4049, 0.1229, 0.3538], ["H", "2i", 0.4521, 0.1967, 0.1316], ["H", "2i", 0.4767, 0.8985, 0.2444], ["O", "2i", 0.0705, 0.365, 0.592], ["O", "2i", 0.1954, 0.4724, 0.3414], ["O", "2i", 0.2562, 0.3579, 0.784], ["O", "2i", 0.2432, 1.0044, 0.6577], ["O", "2i", 0.4402, 0.448, 0.2299], ["N", "2i", 0.1436, 0.1173, 0.11], ["N", "2i", 0.2145, 0.3547, 0.6647], ["N", "2i", 0.2803, 0.0664, 0.8789], ["Cl", "2i", 0.1063, 0.7485, 0.1644]], "relaxed_in": "r²SCAN+rVV10", "before_relaxation": {"source": "a measured one from the Crystallography Open Database", "space_group": "P-1", "cell": {"a": 8.166, "b": 10.32, "c": 10.696, "alpha": 99.04, "beta": 108.3, "gamma": 102.98}, "sites": [["C", "2i", 0.0195, 0.0953, 0.3022], ["C", "2i", 0.0893, 0.1002, 0.1957], ["C", "2i", 0.1161, 0.1631, 0.43], ["C", "2i", 0.1769, 0.9818, 0.732], ["C", "2i", 0.1841, 0.7236, 0.9538], ["C", "2i", 0.2532, 0.7868, 0.0881], ["C", "2i", 0.2975, 0.7317, 0.8815], ["C", "2i", 0.3045, 0.2465, 0.4893], ["C", "2i", 0.3253, 0.4603, 0.0995], ["C", "2i", 0.3354, 0.5874, 0.3845], ["C", "2i", 0.3608, 0.3566, 0.6019], ["C", "2i", 0.3841, 0.6985, 0.4922], ["C", "2i", 0.4338, 0.8607, 0.1567], ["C", "2i", 0.44, 0.2191, 0.446], ["C", "2i", 0.4536, 0.1313, 0.918], ["C", "2i", 0.4654, 0.559, 0.3343], ["C", "2i", 0.4781, 0.8052, 0.9453], ["H", "2i", 0.0554, 0.1566, 0.4903], ["H", "2i", 0.0623, 0.6758, 0.9113], ["H", "2i", 0.1687, 0.4233, 0.302], ["H", "2i", 0.214, 0.059, 0.919], ["H", "2i", 0.2223, 0.4884, 0.1037], ["H", "2i", 0.2526, 0.6877, 0.7896], ["H", "2i", 0.2856, 0.3735, 0.0347], ["H", "2i", 0.2967, 0.7184, 0.524], ["H", "2i", 0.3996, 0.5277, 0.0723], ["H", "2i", 0.4114, 0.1439, 0.3741], ["H", "2i", 0.4463, 0.1883, 0.1044], ["H", "2i", 0.4776, 0.9031, 0.2489], ["O", "2i", 0.109, 0.4288, 0.5856], ["O", "2i", 0.1655, 0.5025, 0.3217], ["O", "2i", 0.239, 0.3743, 0.7683], ["O", "2i", 0.2391, 0.9719, 0.6424], ["O", "2i", 0.4269, 0.4475, 0.2305], ["N", "2i", 0.1433, 0.1063, 0.1094], ["N", "2i", 0.2268, 0.3893, 0.6571], ["N", "2i", 0.268, 0.0577, 0.8594], ["Cl", "2i", 0.1114, 0.7748, 0.1804]]}}, "measured": ["Measured at an unlisted temperature: a = 8.166 Å, b = 10.320 Å, c = 10.696 Å, α = 99.04°, β = 108.30° and γ = 102.98° (Acta Crystallographica E, 2007; COD 2212646). The relaxed volume is 4.1% smaller. In the measured cell, the relaxed fractional coordinates put the farthest atom 0.69 Å from its measured place."], "notes_on_the_results": {"notes": ["DFT reaches this structure both by itself and after a learned potential has taken the relaxation's first steps. No distortion of lower symmetry was looked for, except any that an order of spins or orbitals brings, so the crystal may be unstable against one.", "The crystal's relaxation moved far from the starting structure.", "The strongest bonds, judged by their lengths, form separate C₁₇H₁₂O₅N₃Cl groups, and the shortest contact between those is H–N at 2.09 Å. Between atoms other than H it is N–N at 2.95 Å.", "No moments survive from a start with parallel spins.", "The band gap is direct, at the zone-boundary point k = (0.5, 0, 0). The valence bands are as high at the zone-boundary point k = (−0.5, 0.5, 0.5), to within 0.01 eV. Here k is in the reciprocal axes of the conventional cell."]}, "run_times": {"relaxation_and_ground_state": ["The learned potential PET-MAD, first guess at the structure, which DFT may not use (76 atoms): 76 s on 4 vCPUs (AMD EPYC).", "r²SCAN+rVV10 single point, 2 runs (76 atoms, 12 k-points, spin-polarised): 9 to 18 s each on 16 vCPUs.", "r²SCAN+rVV10 relaxation, 4 runs (76 atoms): from 11 s (12 k-points, 2 steps) to 46 s (12 k-points, 16 steps) on 16 vCPUs, summing to 2.2 min.", "r²SCAN+rVV10 single point with band energies, 3 runs (76 atoms, 12 k-points): from 21 s (bands at 46 k-points) to 59 s (bands at 95 k-points) on 16 vCPUs, summing to 1.8 min.", "Together these used 75 vCPU-minutes."]}}